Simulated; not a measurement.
{"formula": "Ca3InN3", "space_group": "P6_3/m", "property": "band gap under pressure", "method": {"name": "r²SCAN, from cells of slightly less and more volume with the shape and atoms relaxed, at 0 K", "program": "dft", "known_error": "In our tests of r²SCAN on nine mostly stiff crystals without moments, the gap's dE/d ln V was on average 1.0 eV from the measured one and its dE/dP 7 meV per GPa, though a soft crystal's error per GPa can be many times that."}, "values": {"gap_slope_with_pressure_meV_per_GPa": 27.1, "gap_slope_with_log_volume_eV": -2.17, "least_direct_gap_slope_with_log_volume_eV": -2.68, "hydrostatic_bulk_modulus_GPa": 80.2}, "structure": {"cell": {"a": 7.42, "c": 5.047}, "sites": [["Ca", "6h", 0.3396, 0.0652, 0.25], ["In", "2c", "1/3", "2/3", 0.25], ["N", "6h", 0.0663, 0.6974, 0.25]], "relaxed_in": "r²SCAN", "starting_structure": "a calculated one from the Materials Project"}, "ground_state": {"method": "r²SCAN", "program": "dft", "energy_above_hull_meV_per_atom": 76, "band_gap_eV": 0.9, "magnetic_order": "none"}, "notes_on_the_results": {"notes": ["With 2% less and more volume (steps of 0.02 in ln V), and the shape and atoms relaxed, the pressure changes by +1.68 and −1.53 GPa, which is a bulk modulus of 80.2 GPa. Each 1% of volume changes a by 0.34% and c by 0.32%.", "The r²SCAN gap changes by +43 meV when squeezed and by −44 meV when stretched, so dE/d ln V is −2.17 eV and dE/dP is 27.1 meV per GPa.", "The least direct gap changes by +54 meV when squeezed and by −54 meV when stretched, so its dE/d ln V is −2.68 eV and its dE/dP is 33.4 meV per GPa.", "The remaining notes are on the crystal's structure and ground state.", "Another structure of this formula, one built by analogy with a form of Ca₃AlN₃, in space group P2_1/c, lies 19 meV per atom below the crystal.", "At its size, the gap in r²SCAN is typically 20 to 40% too narrow, by our tests, and can be under half the real one."]}, "run_times": {"this_property": ["r²SCAN relaxation in a fixed cell, 5 runs (14 atoms, 200 k-points): from 7 s to 13 s (both of those: 3 steps) on 16 vCPUs (Intel Xeon), summing to 50 s.", "r²SCAN single point with band energies, 3 runs (14 atoms, 150 k-points, bands at 30 k-points): 25 to 26 s each on 4 vCPUs (Intel Xeon), summing to 77 s.", "Together these used 18 vCPU-minutes."]}}